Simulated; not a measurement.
{"formula": "ScTi2S4", "space_group": "C2/m", "property": "magnetic ground state among collinear orders", "method": {"name": "r²SCAN", "program": "dft", "known_error": "On metals with no moment on V to Ni or in an f shell in our tests, it told rightly whether a magnet has a net moment or is an antiferromagnet in 4 of 7, gave moments to 7 of 18 that have no magnetic order, and made weak magnets' moments several times too large. Its competing phases and elements may have used any of our builds. Put on one zero, their energies agreed within 0.13 meV per atom in nine of ten, but about one magnetic run in fifty ended in another state."}, "notes": ["The moments are spins alone, and a site's is that within a sphere whose radius is about 0.4 of its atom's shortest bond.", "Without a U, r²SCAN can turn an insulating sulfide or selenide with moments into a metal, as r²SCAN did GaV₄S₈ in our tests, though most such metals had no gap in HSE06 either.", "r²SCAN can give a metal moments that are too large, or that the real one lacks, and can choose the wrong order."], "caution": "Some of these results are doubtful; see the notes after them.", "structure": {"cell": {"a": 13.409, "b": 3.496, "c": 6.08, "beta": 115.44}, "sites": [["Sc", "2a", 0, 0, 0], ["Ti", "4i", 0.2561, 0, 0.2884], ["S", "4i", 0.1227, 0, 0.4594], ["S", "4i", 0.3617, 0, 0.0185]], "relaxed_in": "r²SCAN", "starting_structure": "a calculated one from the Alexandria database"}, "values": {"magnetic_order": "antiferromagnetic", "kind_of_order_is_decided_in_this_method": true, "net_moment_μB_per_formula_unit": 0.0, "site_moments_μB": {"Ti": [0.48, -0.48]}, "list_of_orders": [{"order": "spins opposed in none of the Ti–Ti pairs at 3.13 Å, none at 3.92 Å, all at 5.86 Å and none at 5.88 Å (0.6 μB on Ti)", "energy_meV_per_magnetic_atom": -5.7}, {"order": "spins opposed in none of the Ti–Ti pairs at 3.13 Å, all at 3.92 Å, none at 5.86 Å and none at 5.88 Å (0.6 μB on Ti)", "energy_meV_per_magnetic_atom": -3.5}, {"order": "the ground state's order (spins opposed in half of the Ti–Ti pairs at 3.13 Å, half at 3.92 Å, none at 5.86 Å and half at 5.88 Å)", "energy_meV_per_magnetic_atom": -0.8}, {"order": "spins opposed in none of the Ti–Ti pairs at 3.13 Å, all at 3.92 Å, all at 5.86 Å and none at 5.88 Å (0.7 μB on Ti)", "energy_meV_per_magnetic_atom": -0.7}, {"order": "parallel spins (0.7 μB on Ti)", "energy_meV_per_magnetic_atom": 0}]}, "ground_state": {"method": "r²SCAN", "program": "dft", "energy_above_hull_meV_per_atom": 49}, "notes_on_the_results": {"notes": ["By their coarse meshes of k-points, the list's energies can be several meV off.", "Spins are opposed in half of the Ti–Ti pairs at 3.17 Å and in all at 3.50 Å. The spins form (110) layers 1.7 Å apart, two up and two down.", "This is the lowest state found from 14 collinear starts. The list's distances and energies, per Ti, are from rougher runs with fewer k-points, on the structure relaxed from parallel spins. With the two compared states relaxed and with the full k-points, this state lies 7.3 meV per Ti below parallel spins. The order that is lowest in the list ends 1.9 meV per Ti above this one. The list leaves out further states, from −0.6 up.", "In its magnetic order, a distortion strains the crystal by up to 0.3% and shifts atoms by up to 0.03 Å, which is averaged out in the structure that is given."]}}